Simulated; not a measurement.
{"formula": "Ga2Se5", "space_group": "I4/m", "property": "spin–orbit splittings at the band edges", "method": {"name": "r²SCAN with spin–orbit coupling", "program": "dft", "known_error": "In our tests on 11 semiconductors with no atom heavier than tellurium, r²SCAN's split-off energies were typically 5% under the measured ones (in Carrier and Wei, arXiv:cond-mat/0403409), while its gaps are usually too narrow, and its spin splittings have had only one test against measurement (Sakano et al., arXiv:1205.3005)."}, "notes": ["The bands, and so the gap, were made self-consistent with spin–orbit coupling, with no atom moved.", "The crystal has an inversion, which with time reversal keeps every level twofold, so no band's spins are split.", "Coordinates of k are in the reciprocal axes of the conventional cell.", "The remaining notes are on the crystal's structure and ground state.", "The gap in r²SCAN+rVV10 is typically 20 to 30% too narrow, by our tests."], "caution": "The crystal's structure or ground state is in some doubt; see the notes after the results.", "values": {"r²SCAN_gap_without_the_coupling_eV": 1.89, "r²SCAN_gap_with_the_coupling_eV": 1.87, "valence_top_at": "zone-boundary point k = (0.5, 0.5, 0)", "conduction_bottom_at": "near k = (0.28, 0.15, 0)", "valence_spin_splitting_meV": 0, "valence_spin_splitting_coefficient_α_eV_Å": 0, "conduction_spin_splitting_meV": 0, "conduction_spin_splitting_coefficient_α_eV_Å": 0}, "structure": {"cell": {"a": 7.283, "c": 6.425}, "sites": [["Ga", "4d", 0, 0.5, 0.25], ["Se", "2a", 0, 0, 0], ["Se", "8h", 0.1752, 0.3214, 0]], "relaxed_in": "r²SCAN+rVV10", "starting_structure": "a calculated one from the Alexandria database"}, "ground_state": {"method": "r²SCAN+rVV10", "program": "dft", "energy_above_hull_meV_per_atom": 39, "magnetic_order": "none"}, "notes_on_the_results": {"notes": ["Without the coupling, neither edge is a threefold level that lies clear of the other bands, so no split-off energy is given.", "The remaining notes are on the crystal's structure and ground state.", "Another structure of this formula, one from OQMD in space group C2/m, lies 6 meV per atom below the crystal."]}, "run_times": {"this_property": ["r²SCAN single point, 2 runs (7 atoms): 9 s (4×4×4 k-mesh) and 10 s (6×6×6 k-mesh) on 4 vCPUs (AMD EPYC).", "r²SCAN single point with band energies, 3 runs (7 atoms, 4×4×4 k-mesh): from 10 s (bands at 44 k-points) to 13 s (bands at 43 k-points) on 4 vCPUs (AMD EPYC), summing to 34 s.", "r²SCAN+SOC single point with band energies (7 atoms, 4×4×4 k-mesh, with a search for the band edges over many further k-points): 13 s on 16 vCPUs (AMD EPYC).", "Together these used 7.0 vCPU-minutes."]}}